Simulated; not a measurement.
{"property": "core-level binding energies and their shifts (XPS)", "surface": "hydroxylated hexagonal La₂O₃(0001), with 10.0 OH per nm²", "species": "What this step leaves on the surface.", "step": "Later ligand exchange, on hydroxylated hexagonal La₂O₃(0001), with 10.0 OH per nm²: first HfCp(NMe₂)₃ binds at O–H and loses NMe₂ as HNMe₂; and in this step the grafted group loses NMe₂ as HNMe₂ to another O–H", "equation": "O–H* + O–Hf(C₅H₅)(NMe₂)₂* → (O)₂Hf(C₅H₅)(NMe₂)* + HNMe₂", "notation": "A star marks what is bound to the surface. The atoms before a grafted atom count the surface's hydrogens that its ligands have taken, and it may be bonded to more. Cp is cyclopentadienyl and NMe₂ is dimethylamido.", "molecules": ["HfCp(NMe₂)₃, (cyclopentadienyl)tris(dimethylamido)hafnium", "HNMe₂, dimethylamine"], "structure_from": "r²SCAN+rVV10 in our DFT code relaxed it, after a search with a learned potential. In that functional the step's energy is +0.43 eV, where a negative one is downhill. That doesn't show that the step occurs, and the product may have lower forms.", "series": ["Core levels after a step on several surfaces: first HfCp(NMe₂)₃ binds at X–H and loses NMe₂ as HNMe₂; and in this step the grafted group loses NMe₂ as HNMe₂ to another X–H, changing the surface", "Core levels after a step on hydroxylated hexagonal La₂O₃(0001), with 10.0 OH per nm²: first M(C₅H₅)(NMe₂)₃ binds at O–H and loses NMe₂ as HNMe₂; and in this step the grafted group loses NMe₂ as HNMe₂ to another O–H, changing the central atom M", "Core levels after a step on hydroxylated hexagonal La₂O₃(0001), with 10.0 OH per nm²: first a precursor of Hf binds at O–H and loses NMe₂ as HNMe₂; and in this step the grafted group loses NMe₂ as HNMe₂ to another O–H, changing the rest of the precursor", "Core levels after a step on hydroxylated hexagonal La₂O₃(0001), with 10.0 OH per nm²: HfCp(NMe₂)₃ loses one NMe₂ after another, the first as it arrives from the gas, changing the number of ligands already lost"], "slab": "The slab was cut from the bulk crystal, with 2 layers of five planes, of which the lowest is held. Water was split on it, at places that were sought with the learned potential PET-MAD and ranked in r²SCAN+rVV10. Its top layer is an oxyhydroxide, with one OH in twelve buried. Its back is bare and relaxed. Here its cell has 60 O, 36 La, 21 H, Hf, 7 C and N in all, on 1.20 nm², which makes 0.83 of the added species per nm². The ending has many forms. This is the lowest that a search found in this cell, and an adsorbate may bring about a lower one. The clean face is metastable, as a rearranged form of a slab of 108 atoms lies about 0.2 eV lower in r²SCAN+rVV10.", "definition": "A binding energy is the energy that takes one electron out of that atom's core shell, with the other electrons relaxed and the nuclei held, as in the main line of an X-ray photoelectron spectrum (XPS). It counts from the clean face's vacuum level, with the substrate's own lines held where they are on the clean face, as spectra are aligned in practice. A measured spectrum counts from the sample's Fermi level, and so lies several eV lower, so it's the distances between the lines here, the substrate's included, that compare with one. A shift is this line less the other, so that a positive one is a higher binding energy. Its initial-state part is the change in the depth of the shell's Kohn–Sham level without a hole, and its final-state part is the rest, which is negative where the hole is better screened. Satellites, multiplets and vibrations are left out.", "method": "Plane-wave PAW DFT in VASP 6.6.1, in r²SCAN, HSE06 and PBEsol, all on that one structure, with a cutoff of 450 eV, real-space projectors, Gaussian smearing of 0.05 eV, the Γ point, and the Coulomb kernel cut off across the vacuum. The PAW files are O, La, H, Hf_sv_GW, C and N_GW. Each energy is the difference of two self-consistent total energies, with and without the hole (ΔSCF). The hole is spherical and has no spin, and the rest of the core is frozen. The runs have no spin. The electron leaves the slab. Our own classical correction turns the thin slab, with a hole in every cell, into a thick solid with one hole. It treats the hole as a charge in a layered dielectric (after Komsa and Pasquarello, Phys. Rev. Lett. 110, 095505, 2013), whose permittivity is the slab's own answer to a field in r²SCAN. With a hole the bands' fillings are held, with few or no empty bands, so VASP's warnings of too few bands and of their order are expected. The energy is minimised until a step gains under 3 meV, or for at most 16 steps (twice, if those still gain over 30), in PBEsol from the ground state's orbitals, and then in each other functional from the last one's. That aims at the state which grows out of the ground state, though where the hole pulls an empty level down, electrons can drift into it. Charges are Bader's, from critic2, and count the hole's own. They're only a rough guide to a shift, since a hole makes its atom's basin swell, and the border between two atoms of one element moves easily. So a species' gain of Bader electrons overstates what the hole draws from the slab, most of all where its atom is bonded to the surface. A bond here is a distance within about 0.4 Å of the sum of two covalent radii.", "scale": "The calculation gives only differences, so each functional is made to match one measured line of each element, which no shift depends on: Hf 4f7/2 at 14.2 eV from the Fermi level in hafnium (as given by the X-Ray Data Booklet), with HSE06 made to match r²SCAN on HfCl4 gas instead; N 1s at 405.52 eV in NH3 gas (as given by Jana and Herbert, 2023); C 1s at 290.84 eV in CH4 gas (as given by Wang and Chong, 2025); O 1s at 539.9 eV in H2O gas (as given by Ozaki et al., 2016). ", "known_errors": "Our lab check was on OH, water and small molecules on oxides, half of them on TiO₂. r²SCAN missed 14 measured shifts between two lines of one element in one sample by 0.30 eV on average, or 11% of their mean size (HSE06 by 0.31 eV and PBEsol by 0.29 eV), and by 1.1 at most, and had the right sign in 14 of the 14 of 0.2 eV or more. It missed 4 distances between lines of unlike elements by 0.34 eV on average, or 0.16% (HSE06 by 0.26 eV and PBEsol by 0.53 eV), and by 0.5 at most. That met our own marks. It had no case like this one, with such a species on this sort of substrate, so these values' errors may be larger. A transition metal's own line in a compound is less sure: r²SCAN missed 6 measured shifts of Ti, Cr, Fe and Co between gases by 0.45 eV on average, or 18% (HSE06 by 0.30 eV). The scale of Hf is set in a metallic crystal, and carries over to other materials less well. On such scales r²SCAN's binding energies of gases were off from measurements by -0.1 to +0.1 eV for Sn, -1.2 to -0.3 eV for Ti, -1.1 to -0.3 eV for Cr, +0.3 to +0.4 eV for Fe and +0.2 to +0.9 eV for Co (at most 0.3%), and no other element was tested. A distance between such a line and another element's has that error too, and shifts between like compounds should be surer. On the molecules by which we chose the PAW files, r²SCAN's shifts differed on average from those of all-electron PySCF, whose whole core relaxes, by 0.04 eV for Hf (2%; 3 molecules; 0.25 eV in the final-state part alone), 0.04 eV for N (1%; 8 molecules; 0.02 eV in the final-state part alone), 0.05 eV for C (1%; 10 molecules; 0.03 eV in the final-state part alone) and 0.03 eV for O (2%; 8 molecules; 0.05 eV in the final-state part alone). In tests on a few insulators and semiconductors, a line moved by 0.03 eV on average and 0.16 at most with the holes twice as far apart, at the same coverage (21 holes, in PBEsol); by 0.03 eV on average and 0.10 at most with a thicker slab (9 holes, in PBEsol); by 0.01 eV on average and 0.08 at most with a finer k-mesh (15 holes, in PBEsol); by 0.03 eV on average and 0.13 at most with a cutoff of 600 eV and exact projectors (9 holes, in r²SCAN). Between our thin slabs of one compound, the distance of the substrate's own lines from each other varies by up to about 0.4 eV (0.7 in SrTiO₃). No shift of a surface species from a free molecule was checked against measurements, and such a one also has the error of the face's vacuum level. The lines are for this coverage, and include the field of the species in the other cells. In three PBEsol tests outside metals, a quarter of the coverage moved a line by 0.14 to 0.37 eV, or 14 to 27% of the species' change to the vacuum level. A line also depends on its structure: bonds 0.02 Å shorter moved one molecule's Hf 4f by 0.22 eV.", "not_calculated": "La's line, which charge transfer splits in two.", "substrate": {"about": "Its own lines are of a hole on one atom near the clean slab's middle, which is only 6 Å under its outermost atoms, moved by their initial-state shifts to the mean of that element's atoms there.", "doubt": "The energy of the hole in O was slow to settle, so such a line, and the shifts from it, are less sure.", "binding_energy_eV": {"O 1s": {"r²SCAN": 532.08, "HSE06": 532.0, "PBEsol": 532.34}}, "standard_deviation_of_those_atoms'_levels_in_r²SCAN_eV": {"O": 0.11}, "electronic_permittivity_in_the_slab's_middle_in_r²SCAN": 4.2, "change_of_the_vacuum_level_from_the_clean_face's_in_r²SCAN_eV": 0.34}, "lines": [{"line": "Hf 4f7/2", "atom": "Hf1", "which_is": "Hf in C7H11HfN, bonded to N and 5 C, and to 2 O of the surface", "atoms_like_it_with_itself": 1, "bond_lengths_ang": {"N": [2.12], "C": [2.55, 2.58, 2.59, 2.61, 2.62], "surface O": [1.9, 1.93]}, "height_over_the_clean_face's_outermost_heavy_atom_ang": 1.2, "doubt": "Its energy was slow to settle, as La₂O₃'s is without a hole too, and so is a little less sure.", "binding_energy_eV": {"r²SCAN": 19.24, "HSE06": 19.22, "PBEsol": 18.99}, "shifts": [{"from": "free HfCp(NMe2)3's Hf bonded to 3 N and 5 C", "eV": {"r²SCAN": -1.21, "HSE06": -1.17, "PBEsol": -1.18}, "initial-state_part_in_r²SCAN_eV": -0.52, "final-state_part_in_r²SCAN_eV": -0.69}], "in_r²SCAN": {"bader_charge_without_and_with_the_hole_e": [2.32, 2.36], "species'_gain_of_bader_electrons_with_the_hole": 0.48, "correction_for_the_hole's_images_already_included_eV": 3.31}}, {"line": "N 1s", "atom": "N2", "which_is": "N in C7H11HfN, bonded to 2 C and Hf", "atoms_like_it_with_itself": 1, "bond_lengths_ang": {"C": [1.45, 1.46], "Hf": [2.12]}, "hydrogen_bonds": ["accepted from O, 2.05 Å from the H", "accepted from O, 2.11 Å from the H"], "height_over_the_clean_face's_outermost_heavy_atom_ang": 1.8, "doubt": "Its energy was slow to settle, as La₂O₃'s is without a hole too, and so is a little less sure.", "binding_energy_eV": {"r²SCAN": 401.95, "HSE06": 402.01, "PBEsol": 402.09}, "shifts": [{"from": "free HfCp(NMe2)3's N bonded to 2 C and Hf (the mean of 3 such atoms, at 402.88 eV in r²SCAN, which lie from 402.71 to 402.98)", "eV": {"r²SCAN": -0.93, "HSE06": -0.86, "PBEsol": -0.99}, "initial-state_part_in_r²SCAN_eV": -0.14, "final-state_part_in_r²SCAN_eV": -0.79}], "in_r²SCAN": {"bader_charge_without_and_with_the_hole_e": [-1.29, -1.22], "species'_gain_of_bader_electrons_with_the_hole": 0.2, "correction_for_the_hole's_images_already_included_eV": 3.4}}, {"line": "C 1s", "atom": "C3", "which_is": "C in C7H11HfN, bonded to H, 2 C and Hf", "atoms_like_it_with_itself": 5, "bond_lengths_ang": {"H": [1.08], "C": [1.41, 1.41], "Hf": [2.61]}, "height_over_the_clean_face's_outermost_heavy_atom_ang": 3.7, "doubt": "Its energy was slow to settle, as La₂O₃'s is without a hole too, and so is a little less sure.", "binding_energy_eV": {"r²SCAN": 288.78, "HSE06": 288.89, "PBEsol": 288.79}, "shifts": [{"from": "free HfCp(NMe2)3's C bonded to H, 2 C and Hf", "eV": {"r²SCAN": -1.15, "HSE06": -1.14, "PBEsol": -1.19}, "initial-state_part_in_r²SCAN_eV": -0.4, "final-state_part_in_r²SCAN_eV": -0.75}], "in_r²SCAN": {"bader_charge_without_and_with_the_hole_e": [-0.16, -1.26], "species'_gain_of_bader_electrons_with_the_hole": 0.2, "range_of_the_like_atoms'_initial-state_shifts_from_this_one_eV": [-0.02, 0.1], "correction_for_the_hole's_images_already_included_eV": 3.56}}, {"line": "C 1s", "atom": "C4", "which_is": "C in C7H11HfN, bonded to 3 H and N", "atoms_like_it_with_itself": 2, "bond_lengths_ang": {"H": [1.1, 1.1, 1.1], "N": [1.46]}, "height_over_the_clean_face's_outermost_heavy_atom_ang": 2.5, "doubt": "Its energy was slow to settle, as La₂O₃'s is without a hole too, and so is a little less sure.", "binding_energy_eV": {"r²SCAN": 289.82, "HSE06": 289.87, "PBEsol": 289.74}, "shifts": [{"from": "free HfCp(NMe2)3's C bonded to 3 H and N", "eV": {"r²SCAN": -0.93, "HSE06": -0.89, "PBEsol": -0.99}, "initial-state_part_in_r²SCAN_eV": -0.13, "final-state_part_in_r²SCAN_eV": -0.8}], "in_r²SCAN": {"bader_charge_without_and_with_the_hole_e": [0.34, -0.77], "species'_gain_of_bader_electrons_with_the_hole": 0.15, "correction_for_the_hole's_images_already_included_eV": 3.47}}, {"line": "O 1s", "atom": "O5", "which_is": "surface O bonded to 3 La, and to Hf of the species", "atoms_like_it_with_itself": 1, "bond_lengths_ang": {"La": [2.49, 2.91, 2.97], "species Hf": [1.93]}, "height_over_the_clean_face's_outermost_heavy_atom_ang": -0.3, "doubt": "Its energy was slow to settle, as La₂O₃'s is without a hole too, and so is a little less sure.", "binding_energy_eV": {"r²SCAN": 533.06, "HSE06": 533.01, "PBEsol": 533.2}, "shifts": [{"from": "the substrate's own line", "eV": {"r²SCAN": 0.98, "HSE06": 1.01, "PBEsol": 0.86}, "initial-state_part_in_r²SCAN_eV": 0.75, "final-state_part_in_r²SCAN_eV": 0.23}], "in_r²SCAN": {"bader_charge_without_and_with_the_hole_e": [-1.31, -0.79], "correction_for_the_hole's_images_already_included_eV": 3.19}}, {"line": "O 1s", "atom": "O6", "which_is": "surface O bonded to 2 La, and to Hf of the species", "atoms_like_it_with_itself": 1, "bond_lengths_ang": {"La": [2.57, 2.58], "species Hf": [1.9]}, "hydrogen_bonds": ["accepted from O, 2.18 Å from the H"], "height_over_the_clean_face's_outermost_heavy_atom_ang": 0.1, "doubt": "Its energy was slow to settle, as La₂O₃'s is without a hole too, and so is a little less sure.", "binding_energy_eV": {"r²SCAN": 533.1, "HSE06": 533.05, "PBEsol": 533.27}, "shifts": [{"from": "the substrate's own line", "eV": {"r²SCAN": 1.02, "HSE06": 1.05, "PBEsol": 0.93}, "initial-state_part_in_r²SCAN_eV": 0.71, "final-state_part_in_r²SCAN_eV": 0.31}], "in_r²SCAN": {"bader_charge_without_and_with_the_hole_e": [-1.28, -0.78], "correction_for_the_hole's_images_already_included_eV": 3.21}}, {"line": "O 1s", "atom": "O7", "which_is": "surface O bonded to H and 3 La", "atoms_like_it_with_itself": 1, "bond_lengths_ang": {"H": [0.97], "La": [2.48, 2.54, 3.13]}, "hydrogen_bonds": ["donated to O, 2.18 Å from the H"], "height_over_the_clean_face's_outermost_heavy_atom_ang": -0.1, "doubt": "Its energy was slow to settle, as La₂O₃'s is without a hole too, and so is a little less sure.", "binding_energy_eV": {"r²SCAN": 533.96, "HSE06": 533.91, "PBEsol": 533.99}, "shifts": [{"from": "the substrate's own line", "eV": {"r²SCAN": 1.88, "HSE06": 1.91, "PBEsol": 1.66}, "initial-state_part_in_r²SCAN_eV": 0.63, "final-state_part_in_r²SCAN_eV": 1.25}], "in_r²SCAN": {"bader_charge_without_and_with_the_hole_e": [-1.35, -0.87], "correction_for_the_hole's_images_already_included_eV": 3.1}}, {"line": "O 1s", "atom": "O8", "which_is": "surface O bonded to 5 La", "atoms_like_it_with_itself": 1, "bond_lengths_ang": {"La": [2.46, 2.46, 2.61, 2.81, 3.07]}, "height_over_the_clean_face's_outermost_heavy_atom_ang": -3.2, "doubt": "Its energy was slow to settle, as La₂O₃'s is without a hole too, and so is a little less sure.", "binding_energy_eV": {"r²SCAN": 531.72, "HSE06": 531.62, "PBEsol": 531.95}, "shifts": [{"from": "the substrate's own line", "eV": {"r²SCAN": -0.36, "HSE06": -0.38, "PBEsol": -0.39}, "initial-state_part_in_r²SCAN_eV": -0.21, "final-state_part_in_r²SCAN_eV": -0.15}], "in_r²SCAN": {"bader_charge_without_and_with_the_hole_e": [-1.4, -0.85], "correction_for_the_hole's_images_already_included_eV": 2.93}}], "agreement_of_the_functionals": {"shifts_whose_sign_they_agree_on": 8, "shifts_whose_sign_they_disagree_on": 0, "their_mean_span": "0.11 eV, or 10% of the shifts' mean size"}, "clean_face's_top_atoms'_binding_energies_in_r²SCAN_eV": ["O bonded to H and 2 La, 0.0 Å deep: 534.17", "O bonded to H and 3 La, 0.3 Å deep: 534.66", "O bonded to 4 La, 2.4 Å deep: 532.16", "O bonded to 6 La, 3.3 Å deep: 531.82", "O bonded to 5 La, 3.2 Å deep: 531.90"], "structure": {"about": "In Å, with z along the outward normal. The atoms with lines are numbered, and the rest of the species and the slab's nearest atoms follow.", "cell_ang": [[11.786, 0.0, 0.0], [-5.893, 10.207, 0.0], [0.0, 0.0, 26.0]], "atoms": ["Hf1 0.00 0.00 0.00", "N2 0.13 2.03 0.59", "C3 -0.35 -0.45 2.55", "C4 1.36 2.39 1.29", "O5 1.24 -0.20 -1.46", "O6 -1.56 -0.09 -1.08", "O7 -4.43 0.14 -1.33", "O8 2.81 0.10 -4.40", "C -0.36 -2.25 1.14", "C 0.99 -1.92 1.42", "C 0.99 -0.80 2.29", "C -1.19 -1.35 1.85", "H -0.70 -3.07 0.52", "H 1.87 -2.44 1.08", "H 1.87 -0.31 2.68", "H -0.68 0.37 3.17", "H -2.27 -1.33 1.83", "C -1.00 2.72 1.17", "H 1.57 3.47 1.22", "H 1.31 2.15 2.37", "H 2.22 1.87 0.86", "H -0.92 3.81 1.03", "H -1.10 2.55 2.25", "H -1.94 2.40 0.69", "H -3.70 -0.06 -0.71", "H 1.16 -2.65 -0.73", "H 0.89 3.52 -0.68", "H -0.74 2.56 -1.19", "H 5.06 -0.39 -1.10", "La 1.13 -0.69 -6.02", "La 3.05 -1.90 -2.97", "H -2.76 -2.40 -0.64", "La -4.94 -1.75 -2.85", "La 1.23 1.70 -3.08", "La -2.77 1.22 -2.93", "La -0.83 -1.75 -2.92", "H -4.40 2.73 -1.08", "O 1.24 4.03 -1.42", "O 1.11 -3.05 -1.60", "La 4.99 -0.64 -6.01", "O 4.65 -0.29 -1.96", "O -4.29 2.96 -2.01", "O 3.24 2.82 -3.43", "O -2.84 -2.86 -1.48", "O -1.04 2.70 -2.10", "O 3.10 -1.79 -6.79", "La 3.06 2.73 -5.96", "O 6.72 0.70 -4.34"]}, "run_times": ["the ground state of a slab in VASP, in PBEsol and then r²SCAN and then HSE06, with its answer to a field (126 atoms): 5,654 s on 16 vCPUs (AMD EPYC).", "a core hole of a slab in VASP, in PBEsol and then r²SCAN and then HSE06, 8 runs (126 atoms): 2,362 to 3,446 s each on 16 vCPUs (AMD EPYC, Intel Xeon)."]}